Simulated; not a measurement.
{"formula": "Ni2Te", "space_group": "P-3m1", "property": "surface energy and work function", "of": {"face": "(0 0 0 1)", "termination": "Te, with Ni at 0.94 Å beneath it as cut"}, "method": {"name": "r²SCAN+rVV10 on a slab", "program": "dft", "known_error": "In our r²SCAN tests, work functions were 0.2 eV too low on average and up to 0.7 (37 faces of 16 crystals), and five elements' mean surface energies within 21% of measurement; compounds' are untested."}, "notes": ["The surface stress is rough: in our test on one face of a metal, it went from 0.8 to 1.9 N/m with the mesh and the thickness.", "Layers, chains or molecules can stay where the learned potential left them, with forces under the limit, so the outer atoms' moves are unsure.", "The cut breaks no bond between nearest neighbours.", "The slab is bare and stoichiometric. A learned potential (PET-OMat) chose its cut and starting positions, from which r²SCAN+rVV10 relaxed it. A reconstruction may have been missed, and no other thickness was tried.", "The values leave out spin–orbit coupling."], "structure": {"cell": {"a": 3.976, "c": 7.435}, "sites": [["Ni", "2c", 0, 0, 0.1614], ["Ni", "2d", "1/3", "2/3", 0.0561], ["Te", "2d", "1/3", "2/3", 0.7121]], "relaxed_in": "r²SCAN+rVV10", "starting_structure": "a calculated one from the Alexandria database", "slab": {"atoms": 12, "thickness_A": 14.9, "surface_cell": {"a": 3.98, "b": 3.98, "gamma": 120.0}}}, "values": {"surface_energy_J_per_m2": 0.24, "cleavage_energy_meV_per_A2": 29.7, "work_function_eV": 4.24, "tensile_surface_stress_averaged_over_directions_N_per_m": 0.1, "outer_atoms_move_out_from_slab_middle_A": {"Te": 0.01}}, "ground_state": {"method": "r²SCAN+rVV10", "program": "dft", "energy_above_hull_meV_per_atom": 15, "magnetic_order": "none"}, "run_times": {"this_property": ["The learned potential PET-OMat, first guess at the structure, which DFT may not use (6 atoms): 9 s on 4 vCPUs (AMD EPYC).", "The learned potential PET-OMat, screening and relaxations of candidate slabs (at most 112 atoms, 13 faces): 2.5 min on 16 vCPUs (Intel Xeon).", "r²SCAN+rVV10 relaxation in a fixed cell (12 atoms, 100 k-points, cell with vacuum, 3 steps): 30 s on 4 vCPUs (Intel Xeon Platinum 8124M).", "r²SCAN+rVV10 single point, 2 runs: 9 s (12 atoms, 196 k-points, cell with vacuum) and 10 s (6 atoms, 1,764 k-points) on 16 vCPUs (AMD EPYC).", "Together these used 48 vCPU-minutes."]}}